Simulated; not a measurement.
{"formula": "Ag2In8Ga", "space_group": "C2/m", "property": "orbital make-up of the electronic states", "method": {"name": "r²SCAN, with Löwdin's projections of the states", "program": "our DFT code", "known_error": "In our tests on 61 crystals, our DFT code and VASP agreed within 0.05 eV on a centre and 1 point on a share nine times in ten, but another choice of orbitals often changes a share by 10 to 60% of itself, and typically moves a centre by 0.1 eV, or by 0.3 for an early metal's d and 0.7 for a metal's p."}, "notes": ["Our DFT code projects the states on free atoms' orbitals, made orthogonal by Löwdin's method, and our own script averages over energy, so counts and shares are approximate.", "A shell's centre is the mean energy of the middle 80% of its filled states, over all its element's atoms, and its marks are the means around their 10% and 90% points. Its count includes its share of the bonds, so a formally empty shell has one too.", "Energies are from the Fermi level, and states are counted down to −12 eV, or −17 for In 5s, In 5p, Ga 4s and Ga 4p. A shell may have gaps between its marks, so its centre is a mean and needn't be a level. Weight in a distant band can pull a mark far out, and the centre too.", "Densities of states are of both spins, and are converged to about 5%, except beside narrow peaks and in dips. Those at the Fermi level are averaged over about 0.1 eV, so beside a steep edge they take in its tail.", "The rest of the states lies in shells that aren't named, such as most elements' outer s, or in no orbital, as between the atoms. Most metals' empty p shells aren't projected on, so their neighbours' counts and shares take in part of that weight.", "These states are calculated without spin–orbit coupling, which would split In 5p."], "structure": {"cell": {"a": 20.7, "b": 4.39, "c": 5.961, "beta": 84.32}, "sites": [["Ag", "4i", 0.2687, 0, 0.8527], ["In", "4i", 0.0954, 0, 0.6325], ["In", "4i", 0.1411, 0, 0.124], ["In", "4i", 0.2983, 0, 0.3622], ["In", "4i", 0.4629, 0, 0.7289], ["Ga", "2a", 0, 0, 0]], "relaxed_in": "r²SCAN", "starting_structure": "a calculated one from the Alexandria database"}, "values": {"filled_shells": {"Ag 4d": {"electrons_per_atom": 9.8, "centre_eV": -5.27, "lower_mark_eV": -6.2, "upper_mark_eV": -4.3}, "In 5s": {"electrons_per_atom": 1.3, "centre_eV": -4.94, "lower_mark_eV": -8.4, "upper_mark_eV": -1.2}, "In 5p": {"electrons_per_atom": 1.8, "centre_eV": -3.32, "lower_mark_eV": -7.6, "upper_mark_eV": -0.5}, "Ga 4s": {"electrons_per_atom": 1.2, "centre_eV": -6.14, "lower_mark_eV": -9.4, "upper_mark_eV": -1.6}, "Ga 4p": {"electrons_per_atom": 2.2, "centre_eV": -3.63, "lower_mark_eV": -7.6, "upper_mark_eV": -0.7}}, "states_at_the_fermi_level_per_eV_per_atom": 0.36, "mean_states_per_eV_per_atom_in_ranges_from_the_fermi_level": {"−1.5 to 0 eV": 0.41, "−0.3 to 0 eV": 0.39, "0 to 0.3 eV": 0.37, "0 to 1.5 eV": 0.4}, "shares_at_the_fermi_level_percent": {"In 5p": 65, "In 5s": 20, "Ga 4p": 6, "Ag 4d": 2, "Ga 4s": 2, "the rest": 6}, "states_at_the_fermi_level_per_eV_per_atom_of_its_element": {"Ag 4d": 0.046, "In 5s": 0.097, "In 5p": 0.32, "Ga 4s": 0.067, "Ga 4p": 0.23}}, "ground_state": {"method": "r²SCAN", "program": "our DFT code", "energy_above_hull_meV_per_atom": 61, "magnetic_order": "none"}, "notes_on_the_results": {"notes": ["Within 1.5 eV of the Fermi level the density of states, per eV and atom and averaged over about 0.1 eV, is highest (0.44) at +0.45 eV. Within 1.5 eV of the Fermi level it is lowest (0.36) at the Fermi level."]}, "run_times": {"this_property": ["Our DFT code, r²SCAN single point with density of states (11 atoms, 384 k-points, 2,475-point k-mesh for the density of states): 91 s on 16 vCPUs (AMD EPYC)."]}}